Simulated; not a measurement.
{"formula": "Ca4MgSe5", "space_group": "R-3m", "property": "surface energy and band edges", "of": {"face": "(1 0 -1 10)", "termination": "Ca4MgSe5, with Ca4MgSe5 at 2.91 Å beneath it as cut"}, "method": {"name": "r²SCAN+rVV10 on a slab, with HSE06 for the band edges that are marked so", "program": "dft", "known_error": "In our tests on ten faces, ionisation energies were on average 0.4 eV off in HSE06 and 0.8 in r²SCAN, and up to 1.1 and 1.7 too low (MgO), and seven faces' affinities 0.3 and 0.4 eV off on average, and up to 0.9 and 1.2; the surface energy is untested."}, "notes": ["The cut breaks 9.5 Ca–Se (2.93 to 2.95 Å) and 2.4 Mg–Se (2.80 Å) bonds per nm², for the two new faces together.", "The slab is bare and stoichiometric. A learned potential (PET-OMat) chose its cut and starting positions, from which r²SCAN+rVV10 relaxed it, with its middle held. A reconstruction may have been missed.", "The remaining notes are on the crystal's structure and ground state.", "The gap in r²SCAN+rVV10 is typically 20 to 30% too narrow, by our tests."], "values": {"surface_energy_J_per_m2": 0.54, "ionisation_energy_eV": 4.94, "electron_affinity_eV": 2.45, "ionisation_energy_hse06_eV": 5.18, "electron_affinity_hse06_eV": 2.18, "gap_at_face_eV": 2.49, "tensile_surface_stress_averaged_over_directions_N_per_m": 1.0, "outer_atoms_move_out_from_slab_middle_A": {"Se": {"least": -0.01, "greatest": 0.1}, "Ca": -0.04, "Mg": -0.28}}, "structure": {"cell": {"a": 4.114, "c": 50.422}, "sites": [["Ca", "6c", 0, 0, 0.2009], ["Ca", "6c", 0, 0, 0.3974], ["Mg", "3a", 0, 0, 0], ["Se", "3b", 0, 0, 0.5], ["Se", "6c", 0, 0, 0.0983], ["Se", "6c", 0, 0, 0.3038]], "relaxed_in": "r²SCAN+rVV10", "starting_structure": "a calculated one from the Alexandria database", "slab": {"atoms": 60, "thickness_A": 17.5, "surface_cell": {"a": 4.11, "b": 20.58, "gamma": 90.0}}}, "ground_state": {"method": "r²SCAN+rVV10", "program": "dft", "energy_above_hull_meV_per_atom": 14, "magnetic_order": "none"}, "run_times": {"this_property": ["The learned potential PET-OMat, first guess at the structure, which DFT may not use (10 atoms): 9 s on 4 vCPUs (AMD EPYC).", "The learned potential PET-OMat, screening and relaxations of candidate slabs, 3 runs (at most 128 atoms): from 54 s (1 face) to 2.7 min (14 faces) on 16 vCPUs (AMD EPYC), summing to 5.2 min.", "r²SCAN+rVV10 relaxation in a fixed cell, 8 runs (cell with vacuum): from 22 s (40 atoms, 4 k-points, 4 steps) to 2.4 min (120 atoms, 2 k-points, 5 steps) on 16 vCPUs (Intel Xeon), summing to 8.9 min.", "r²SCAN+rVV10 single point, 11 runs: from 8 s (40 atoms, 5 k-points, cell with vacuum) to 4.5 min (120 atoms, 6 k-points, cell with vacuum) on 16 vCPUs, summing to 13 min.", "r²SCAN+rVV10 single point, 4 runs: from 21 s (10 atoms, 45 k-points) to 40 s (40 atoms, 3 k-points, cell with vacuum) on 4 vCPUs (Intel Xeon), summing to 2.0 min.", "r²SCAN+rVV10 single point with band energies, 4 runs (cell with vacuum): from 90 s (50 atoms, 10 k-points, bands at 21 k-points) to 9.6 min (120 atoms, 6 k-points, bands at 11 k-points) on 16 vCPUs, summing to 17 min.", "r²SCAN+rVV10 single point with band energies, 2 runs (10 atoms, bands at 1 k-point): 5 s (49 k-points) and 7 s (25 k-points) on 4 vCPUs (Intel Xeon).", "HSE06 single point with band energies (10 atoms, 49 k-points, bands at 1 k-point): 18 s on 16 vCPUs (Intel Xeon).", "HSE06 single point, 4 runs (cell with vacuum): from 68 s (30 atoms, 3 k-points) to 7.0 min (80 atoms, 2 k-points) on 16 vCPUs (Intel Xeon), summing to 16 min.", "Together these used 16 vCPU-hours.", "These runs were for 4 cuts of its faces together."]}}